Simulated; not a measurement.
{"film": "amorphous Ga₂O₃", "defect": "an added water molecule", "series": "Water molecules in amorphous Ga₂O₃, from site to site", "method": "Plane-wave PAW DFT in our DFT code, at the one k-point (¼, ¼, ¼) and at the film's own fixed lattice. r²SCAN found the structures, with the middle of a smooth cutoff at 330 eV in the searches and then at 540 eV. HSE06, DD-PBE0 and HISS are single points at those structures, at 510 eV. DD-PBE0 has 1/ε∞ = 0.307 of exact exchange, by the film's calculated ε∞, and HISS is a double range-separated hybrid. An even number of electrons was relaxed without spin, and then tested for a lower magnetic state in r²SCAN, but not in the hybrids. \"HSE06, relaxed\" is no single point, but has each structure converged again in HSE06. At each charge DFT relaxed starting structures about the site. Where a first round of those gave a form of the wanted sort, with an even number of electrons, a learned potential proposed more. The lowest form of that sort was taken, which needn't be the lowest in the cell. Where hops were searched, it then settled, step by step, into any lower minimum that it reaches with its charge kept, either over less than 0.2 eV or, if that minimum is no hop away, by a way no higher than its lowest hop. The film wasn't annealed about it. Only the neutral molecule was searched, whole or split into two hydroxyls. For those, each H in turn was also tried on every O within 6 Å of the chosen one, so they needn't be neighbours. The first starts lay within about 3.5 Å of the chosen O, and were followed wherever they relaxed to. No dispersion correction was added, which would lower a molecule's energy in the film. Its turning and rattling are treated as harmonic vibrations, which is crude in a wide void. A formation energy counts from the free molecule at rest. The edges are from a 2×2×2 mesh through Γ. Electrons that spread over more than a quarter of the atoms are the band's, and give no value. Atoms' charges and spins, lengths and harmonic wavenumbers are r²SCAN's, the last with all but the defect's own atoms held. A free energy adds the ideal gases, those atoms' modes and an O₂'s spin states, less the chosen O's three modes for each O of the film that those atoms include or replace, and no other change in the film's vibrations or edges. To see whether the glass itself had relaxed, each of r²SCAN's forms was undone and relaxed, which can miss a gain. A form one hop away wasn't, and may include one. It's the end of a hop that was recorded, and others may end lower. In, Ga and Zn count as bonded to O, F or N within 2.65, 2.35 and 2.5 Å, and to Cl within 0.35 more. Two anions are bonded within 2.1 Å, or 2.3 with Cl. A metal's count of O leaves out an added O₂. Its bond to O is broken or made if it passes that length by 0.15 Å on both sides. Coordinates are in Å from the middle of the defect's anions, or from the O that has most of a lone hole, as are a form's distances to the chosen site and to other forms. The film's change leaves out any atom that is added or taken out, with its bonds.", "film's_making": "The film is modelled by 8 cubic, periodic and stoichiometric cells of 180 atoms, with no surface and no hydrogen of their own. A learned potential cooled each from a melt, at 10 K/ps from 1,900 to 700 K, at no pressure. r²SCAN relaxed the cells to zero pressure, though a cube keeps a shear stress of about 1 GPa, and aged them: it put a vacancy (neutral, and +2) or a proton at each O, or a hydride beside each metal atom, relaxed, undid that and relaxed again, and kept any form that was over 0.04 eV lower with no O–O or metal–metal bond. A wider search can still find lower ones. A sputtered or ALD film isn't made so, and its structure may differ.", "known_errors": "At 30 sites of ten such defects in three compositions, r²SCAN's search was repeated with up to twice the starts and other random shakes. Of their 55 forms, 51 kept their energy within 0.05 eV. The other four differed by 0.3 to 0.5 eV (20 to 35% of r²SCAN's mean gap), two each way, so a search can miss a lower form. In cells four times as large, relaxed again in r²SCAN at the lower cutoff and with no new search, 55 formation energies moved by 0.13 eV, and 39 levels by 0.12 (root mean squares; both about 9% of that gap). Those of charged added O, of two holes and of two trapped electrons moved by up to 0.5. At the same structures, 16 r²SCAN levels differed in VASP by 0.04 eV, and 47 formation energies by 0.08 (root mean squares; 3 and 6% of that gap).", "lab_check": "No energy or level of this defect in an amorphous film was compared with a measurement, so those and their trends with composition are unchecked. In crystals, the enthalpies of making Zn(OH)₂, GaOOH and In(OH)₃ from their metals' oxides and water vapour were compared with measured ones, at 298 K and with r²SCAN's harmonic modes. HSE06's were 20% off (0.14 eV for each H₂O; a root mean square), within our bar of 0.2 eV, DD-PBE0's 19%, HISS's 18% and r²SCAN's 6%. HSE06's changes between metals were off by 97% of the measured changes (0.2 eV), which misses our bar of 50%, mostly as it binds GaOOH's water too weakly. The other hybrids' were about as far off, and r²SCAN's by 25%.", "cell": {"atoms": "Ga72 O108", "side_Å": 12.82, "film's_density_g/cm³": 5.26}, "site": "cell 4, site 153, an O that was chosen beside its cell's widest void", "cell's_gap_eV": {"r²SCAN": 2.46, "HSE06": 3.62, "DD-PBE0": 4.93, "HISS": 4.68, "HSE06, relaxed": 3.64}, "charges": [{"charge": "0", "starting_structures": "181", "it_is": "a whole molecule", "its_anions": [{"atom": "O", "its_metals_(and_how_many_O_each_has)": "Ga at 2.20 Å (5 O)", "Bader_charge_e": -1.26}], "hydrogen": [{"nearest_O_Å": 0.989, "next_O_Å": 1.62, "between_those_O_Å": 2.57, "nearest_O's_metals": "Ga at 2.20 Å (5 O)", "other_H_Å": 1.571, "Bader_charge_e": 0.64}, {"nearest_O_Å": 0.97, "next_O_Å": 2.0, "between_those_O_Å": 2.66, "nearest_O's_metals": "Ga at 2.20 Å (5 O)", "other_H_Å": 1.571, "Bader_charge_e": 0.62}], "from_the_chosen_site_Å": 2.53, "film's_change": {"furthest_move": "Ga by 0.28 Å"}, "its_own_atoms'_wavenumbers_cm⁻¹": [3669, 3203, 1642, 893, 720, 407, 342, 284, 197], "formation_energy_eV": {"r²SCAN": -0.36, "HSE06": -0.03, "DD-PBE0": -0.06, "HISS": -0.1, "HSE06, relaxed": -0.03}, "to_add_for_a_free_energy_eV": {"against": "0.01 bar of H₂O", "100 °C": 0.85}, "lowest_form_of_the_other_sort": {"it_is": "two hydroxyls", "its_anions": [{"atom": "O", "its_metals_(and_how_many_O_each_has)": "Ga at 1.90 Å (5 O), Ga at 1.93 Å (5 O)", "Bader_charge_e": -1.34}, {"atom": "O", "its_metals_(and_how_many_O_each_has)": "Ga at 1.89 Å (5 O)", "Bader_charge_e": -1.32}], "hydrogen": [{"nearest_O_Å": 1.034, "next_O_Å": 1.43, "between_those_O_Å": 2.44, "nearest_O's_metals": "Ga at 1.90 Å (5 O), Ga at 1.93 Å (5 O)", "other_H_Å": 1.824, "Bader_charge_e": 0.64}, {"nearest_O_Å": 0.983, "next_O_Å": 1.6, "between_those_O_Å": 2.56, "nearest_O's_metals": "Ga at 1.89 Å (5 O)", "other_H_Å": 1.824, "Bader_charge_e": 0.61}], "from_the_chosen_site_Å": 4.07, "film's_change": {"furthest_move": "O by 0.57 Å", "move_over_0.5_Å": "2 O", "bonds_broken": "1 Ga–O"}, "its_own_atoms'_wavenumbers_cm⁻¹": [3308, 2396, 1441, 1176, 1060, 836, 588, 553, 481, 317, 276, 216], "formation_energy_eV": {"r²SCAN": -0.17, "HSE06": 0.11, "DD-PBE0": 0.02, "HISS": -0.13, "HSE06, relaxed": 0.1}, "to_add_for_a_free_energy_eV": {"against": "0.01 bar of H₂O", "100 °C": 0.84}}}], "two_hydroxyls_over_the_whole_molecule_eV": {"r²SCAN": 0.19, "HSE06": 0.14, "DD-PBE0": 0.07, "HISS": -0.04, "HSE06, relaxed": 0.13}, "note_on_the_runs": "A run of rough relaxations has up to four, with the time of all and the steps of the longest.", "run_times": ["rough r²SCAN relaxations of a search, in our DFT code, 48 runs (180 to 183 atoms): 91 to 2,331 s each on 4 vCPUs (AMD EPYC, Intel Xeon).", "relaxations with a learned potential, and not DFT (183 atoms): 6 s on one shared H100.", "r²SCAN relaxation and single point, in our DFT code, 2 runs (183 atoms): 205 to 257 s each on 8 vCPUs (AMD EPYC, Intel Xeon).", "single points in HSE06, DD-PBE0, HISS, with the search for lower states, in our DFT code, 2 runs (183 atoms): 52 to 62 s each on one H100.", "HSE06 relaxation and single point, in our DFT code, 2 runs (183 atoms): 27 to 28 s each on one H100.", "r²SCAN force constants by finite differences, in our DFT code, 3 runs (180 to 183 atoms): 192 to 610 s each on 8 vCPUs (AMD EPYC).", "the molecule H₂O in each method, with its modes, in our DFT code (3 atoms): 365 s on 8 vCPUs (Intel Xeon).", "rough r²SCAN relaxations of a search, in our DFT code (180 atoms): 8 s on one H200.", "r²SCAN relaxation and single point, in our DFT code (180 atoms): 11 s on one H200.", "single points in HSE06, DD-PBE0, HISS, with the search for lower states, in our DFT code (180 atoms): 58 s on one H200.", "HSE06 relaxation and single point, in our DFT code (180 atoms): 18 s on one H200.", "single points in r²SCAN, HSE06, DD-PBE0, HISS, with the search for lower states, in our DFT code (180 atoms): 122 s on one H200.", "single points in HSE06, with the search for lower states, in our DFT code (180 atoms): 39 s on one H200."]}